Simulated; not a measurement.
{"formula": "Ti5Bi2", "space_group": "C2/m", "property": "altermagnetism and spin splitting", "method": {"name": "r²SCAN", "program": "dft", "known_error": "Its classing of a given order agreed with a second analysis for all 137 antiferromagnets in our tests, so it is as sure as the calculated order and structure."}, "notes": ["The values leave out spin–orbit coupling.", "The remaining notes are on the crystal's structure and ground state.", "r²SCAN can give a metal moments that are too large, or that the real one lacks, and can choose the wrong order."], "values": {"is_altermagnet": false, "largest_spin_moment_within_a_sphere_μB": 1.02}, "structure": {"cell": {"a": 9.838, "b": 3.748, "c": 7.275, "beta": 96.22}, "sites": [["Ti", "2a", 0, 0, 0], ["Ti", "4i", 0.14, 0, 0.4242], ["Ti", "4i", 0.3004, 0, 0.867], ["Bi", "4i", 0.4151, 0, 0.2749]], "relaxed_in": "r²SCAN", "starting_structure": "a calculated one from the Alexandria database"}, "ground_state": {"method": "r²SCAN", "program": "dft", "energy_above_hull_meV_per_atom": 48, "magnetic_order": "antiferromagnetic"}, "notes_on_the_results": {"notes": ["In the calculated order, spins are opposed in all of the Ti1–Ti1 pairs at 3.75 Å and in half at 5.26 Å. An element's sites are numbered as they come in the structure. The real crystal's pattern can be another.", "It isn't an altermagnet, since a translation takes one spin's atoms to the other's, which makes the two spins' bands the same at every k-point. None of the orders that were searched is one."]}}